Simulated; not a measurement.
{"film": "amorphous In–Zn oxide (In:Zn = 1:5)", "defect": "one added H", "method": "Plane-wave PAW DFT in VASP 6.6.1, with the potentials In_d, Ga_d_GW, Zn, O and H, at 450 eV, in a periodic amorphous cell of about 72 metal atoms, made self-consistent at the one k-point (¼, ¼, ¼). Each run begins with a rough one in PBEsol, which in a charged cell gives a BRMIX warning, as it starts from neutral atoms. Every run is a single point at a structure that r²SCAN relaxed in our DFT code, in a cell that a learned potential had quenched. A defect's structure is a minimum from a search about one site. It needn't be the lowest there, nor its charge the stable one. The cell has one defect for about 100 O, and a uniform background cancels any charge. Its O are matched to the perfect film's by the least movement, which also names any vacant site, and a distance from the defect is from the nearest of that site and its H. The O K edge is the absorption of X-rays by one O's 1s electron, in the dipole approximation, as the mean of three polarisations. The cell is made self-consistent, without spin, with a whole 1s electron or half of one taken from that O and from the cell, in the meta-GGA r²SCAN or LAK. With that density held, the empty levels are found at four special k-points. A line's energy is its level, plus the cost in total energy of the whole hole in the same functional, plus one constant for each method, which puts crystalline ZnO's highest peak at 537.6 eV, the median of seven published spectra, which span 1.1 eV. Lines are Gaussians, 1 eV wide at half height, and there are no vibrations or excitations of a second electron. Everything is for 528 to 548 eV. The edge is where the cross-section first reaches 0.25 Mb, the mean energy is weighted by it, and a peak is a maximum that stands out by 3% of the highest. An initial-state shift is the depth of r²SCAN's 1s level with no hole, less the mean in the perfect cell. For that, the levels of the half of the atoms that lie furthest from the defect are aligned with the perfect cell's. The O is the hydroxyl's, or at a vacancy the one within 4 Å whose level the vacancy changes most, up or down. It's compared with the O at the same site of the perfect film. A film's spectrum would be the mean over all its O. The initial-state shifts aren't corrected for the charged defect's periodic images or background. In, Ga and Zn count as bonded to O within 2.65, 2.35 and 2.5 Å, and to H within 2.45, 2.2 and 2.25, and H to O within 1.3.", "film's_making": "The film is modelled by 6 cubic, periodic and stoichiometric cells of 150 atoms, with no surface and no hydrogen of their own. A learned potential cooled each from a melt, at 30 K/ps from 1,900 to 700 K, at no pressure. Most compositions were cooled more slowly, but those like this one then tend to crystallise. 2 more of this film's cells were dropped for beginning to crystallise. r²SCAN relaxed the cells to zero pressure, though a cube keeps a shear stress of about 1 GPa, and aged them: it put a vacancy (neutral, and +2) or a proton at each O, or a hydride beside each metal atom, relaxed, undid that and relaxed again, and kept any form that was over 0.04 eV lower with no O–O or metal–metal bond. A wider search can still find lower ones. A sputtered or ALD film isn't made so, and its structure may differ.", "known_errors": "At three sites in r²SCAN with a whole hole, a 3×3×3 mesh in place of the four k-points changed the cross-section by 1% on average, and moved the edge and peaks by at most 0.1 eV, though a faint peak can come or go. No larger cell was tried, and no second code has repeated a spectrum.", "lab_check": "Six measured peaks of crystalline β-Ga₂O₃, In₂O₃ and Mg(OH)₂ were compared with our nearest ones. On the scale that we had fixed beforehand, from the highest peaks of ZnO and MgO, r²SCAN's with a whole hole were 1.0 eV off on average, or 30% of the peaks' spacing, which misses our bar of 15%. That matched different peaks of MgO, so after seeing the spectra we set the scale here on ZnO alone. On it the miss is 0.5 eV (15%) with a whole hole in either functional, which is no fresh test. Half a hole does as well on the oxides, but gives no separate first peak in the hydroxide. The heights weren't checked, and we found no measured spectrum of a film like these or of a defect.", "series": "O K edges: added H atoms in amorphous In–Zn oxide (In:Zn = 1:5)", "cell": {"name": "cell 3, site 78", "atoms_with_no_defect": "In12 Zn60 O78", "side_Å": 12.24, "film's_density_g/cm³": 5.92}, "charge": "+1", "hydrogen_is": "a hydroxyl", "atoms_within_4_Å_of_the_defect_or_described_below,_by_their_numbers_in_this_cell,_xyz_in_Å": "H 150: 0.00 0.00 0.00; O 129: 0.61 0.76 0.00; O 138: -0.81 -2.10 0.31; Zn 70: -0.91 2.02 -0.84; Zn 62: 1.84 0.35 -1.54; O 104: -1.96 0.52 -1.47; Zn 54: 1.20 -2.27 0.11; Zn 56: -1.87 -0.92 1.59; In 3: 1.48 0.31 2.29; O 105: -0.48 -0.25 2.71; O 78: 1.73 -1.62 -1.72; Zn 12: -1.94 -2.04 -1.33; O 89: 2.16 -1.70 1.72; O 109: -3.15 0.47 1.20; Zn 34: -3.69 0.22 -0.66; Zn 46: -0.85 1.44 3.49; Zn 30: 3.23 2.10 0.38; O 135: -0.08 3.31 -2.06; O 92: -1.38 -1.84 -3.18; O 108: -2.25 3.24 -0.14; O 115: 3.69 0.93 -1.09; O 119: 1.96 1.35 -3.18; Zn 27: 0.61 -2.11 -3.32", "about_this_form": ["A wider search in r²SCAN has since found a lower form at this site and charge."], "O": "atom 129", "is": "a hydroxyl's O", "neighbours_(and_how_many_O_each_metal_has)": "Zn at 2.01 Å (4 O), Zn at 2.14 Å (4 O), In at 2.49 Å (6 O); H at 0.976 Å", "from_the_defect_Å": 0.98, "in_the_perfect_film": "Zn at 1.95 Å (4 O), Zn at 2.03 Å (4 O), Zn at 2.16 Å (4 O), In at 2.25 Å (6 O)", "moved_from_there_Å": 0.4, "initial-state_shift_in_r²SCAN_eV": 1.26, "of_which_the_change_from_the_perfect_film_eV": 1.36, "absorption_in_the_perfect_film": {"cross-section_in_Mb_at_every_0.5_eV_from_528_eV": {"r²SCAN, whole hole": "0.00 0.00 0.00 0.00 0.01 0.03 0.08 0.19 0.36 0.58 0.88 1.11 1.08 0.94 0.83 0.87 0.92 0.93 0.92 0.83 0.71 0.59 0.46 0.36 0.30 0.30 0.32 0.36 0.38 0.40 0.42 0.38 0.33 0.33 0.30 0.26 0.27 0.28 0.30 0.32 0.35", "r²SCAN, half a hole": "0.00 0.00 0.00 0.01 0.03 0.07 0.15 0.24 0.36 0.55 0.82 1.01 1.04 0.96 0.95 1.02 1.13 1.21 1.17 1.13 1.03 0.82 0.60 0.46 0.40 0.40 0.43 0.45 0.48 0.52 0.49 0.42 0.41 0.37 0.33 0.32 0.32 0.32 0.34 0.36 0.39", "LAK, whole hole": "0.00 0.00 0.00 0.00 0.01 0.03 0.09 0.21 0.39 0.62 0.91 1.09 1.02 0.90 0.82 0.84 0.89 0.91 0.88 0.79 0.68 0.57 0.44 0.35 0.29 0.29 0.30 0.34 0.37 0.39 0.40 0.38 0.33 0.32 0.29 0.26 0.27 0.28 0.29 0.32 0.34"}, "peaks_in_eV_(and_Mb)": {"r²SCAN, whole hole": "533.6 (1.13), 536.7 (0.94), 543.0 (0.42)", "r²SCAN, half a hole": "533.8 (1.05), 536.5 (1.21), 542.6 (0.52)", "LAK, whole hole": "533.5 (1.09), 536.6 (0.91), 543.0 (0.40)"}, "edge_eV": {"r²SCAN, whole hole": 531.69, "r²SCAN, half a hole": 531.53, "LAK, whole hole": 531.61}, "mean_energy_eV": {"r²SCAN, whole hole": 537.95, "r²SCAN, half a hole": 538.13, "LAK, whole hole": 537.9}}, "absorption_with_the_defect": {"cross-section_in_Mb_at_every_0.5_eV_from_528_eV": {"r²SCAN, whole hole": "0.00 0.00 0.00 0.00 0.00 0.00 0.00 0.00 0.01 0.05 0.11 0.24 0.46 0.79 1.29 1.63 1.47 1.28 1.26 1.26 1.10 0.77 0.55 0.46 0.44 0.43 0.38 0.33 0.32 0.35 0.37 0.39 0.40 0.41 0.41 0.38 0.33 0.31 0.32 0.32 0.32", "r²SCAN, half a hole": "0.00 0.00 0.00 0.00 0.00 0.00 0.00 0.01 0.02 0.06 0.12 0.22 0.35 0.60 0.92 1.08 1.09 1.12 1.27 1.49 1.61 1.43 1.00 0.75 0.67 0.57 0.46 0.41 0.44 0.46 0.49 0.51 0.52 0.52 0.48 0.41 0.37 0.37 0.37 0.36 0.36", "LAK, whole hole": "0.00 0.00 0.00 0.00 0.00 0.00 0.00 0.00 0.01 0.05 0.11 0.22 0.44 0.78 1.29 1.72 1.57 1.30 1.21 1.18 1.06 0.77 0.53 0.44 0.42 0.43 0.39 0.34 0.30 0.32 0.35 0.36 0.38 0.39 0.40 0.38 0.34 0.31 0.31 0.32 0.31"}, "peaks_in_eV_(and_Mb)": {"r²SCAN, whole hole": "535.5 (1.64), 544.8 (0.41)", "r²SCAN, half a hole": "538.0 (1.61), 544.2 (0.52)", "LAK, whole hole": "535.6 (1.73), 544.9 (0.40)"}, "edge_eV": {"r²SCAN, whole hole": 533.53, "r²SCAN, half a hole": 533.63, "LAK, whole hole": 533.58}, "mean_energy_eV": {"r²SCAN, whole hole": 538.8, "r²SCAN, half a hole": 539.37, "LAK, whole hole": 538.76}}, "change_from_the_perfect_film_eV": {"edge": {"r²SCAN, whole hole": 1.84, "r²SCAN, half a hole": 2.1, "LAK, whole hole": 1.97}, "mean energy": {"r²SCAN, whole hole": 0.84, "r²SCAN, half a hole": 1.24, "LAK, whole hole": 0.85}}, "run_times": ["r²SCAN ground state, with core levels and field gradients, in VASP, 2 runs (150 to 151 atoms): 383 to 733 s each on 16 vCPUs (AMD EPYC).", "r²SCAN single point with a core hole, and its absorption at that density, in VASP, 2 runs (150 to 151 atoms): 1,058 to 1,224 s each on 16 vCPUs (AMD EPYC, Intel Xeon).", "r²SCAN single point with half a core hole, and its absorption at that density, in VASP, 2 runs (150 to 151 atoms): 1,028 to 1,311 s each on 16 vCPUs (AMD EPYC).", "LAK single point with a core hole, and its absorption at that density, in VASP, 2 runs (150 to 151 atoms): 1,713 to 2,399 s each on 16 vCPUs (AMD EPYC).", "LAK ground state, with core levels and field gradients, in VASP, 2 runs (150 to 151 atoms): 457 to 459 s each on 16 vCPUs (AMD EPYC, Intel Xeon)."]}